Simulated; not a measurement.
{"formula": "BaRh2AsP", "space_group": "I4mm", "property": "optical response and colour of a metal", "method": {"name": "r²SCAN", "program": "dft", "known_error": "In our tests on 21 metals, its reflectance near 633 nm missed the measured one by 4 percentage points in the median, but by 19 to 28 in copper, TiN and AuAl₂, and in an earlier test by 38 in VN."}, "notes": ["The spectrum is that of independent particles, without local fields or spin–orbit coupling. The free electrons' damping isn't calculated, but taken as 0.1 eV. The transitions between bands are smeared by 0.1 eV, and their lifetimes, which would smooth peaks and dips, are left out.", "A reflectance is a flat surface's at normal incidence, and the colour is that of its mirror reflection in daylight. They and ε are means over polarisations. The film is free-standing and has that mean ε, and the sunlight is AM1.5G. The sphere is far smaller than the wavelength, and a value for a range is a mean over photon energy. The dip is the lowest clear local minimum from 390 to 750 nm, and its place is only rough.", "The lowest plasmon is taken as the first energy at which ε₁ rises through zero with an ε₂ under 2, or under 5 if that zero is sharp. The strongest peak of energy loss can lie far higher. Over 8 eV ε₁ often grazes zero, so the plasmon can be many eV wide, and another zero could have counted. Its energy hasn't been tested against measurement."], "structure": {"cell": {"a": 3.989, "c": 12.952}, "sites": [["Ba", "2a", 0, 0, 0], ["Rh", "4b", 0, 0.5, 0.2388], ["As", "2a", 0, 0, 0.3508], ["P", "2a", 0, 0, 0.6465]], "relaxed_in": "r²SCAN", "starting_structure": "a calculated one from the Open Quantum Materials Database"}, "values": {"unscreened_plasma_energy_of_free_electrons_eV": 4.04, "least_unscreened_plasma_energy_over_polarisations_eV": 3.68, "polarisation_of_plasmon_and_onset": "across c", "lowest_plasmon_eV": 13.33, "interband_onset_eV": null, "reflectance_percent": {"450 nm": 36, "550 nm": 37, "633 nm": 37, "650 nm": 39}, "permittivity_at_633_nm": {"ε1": 3.6, "ε2": 8.8}, "dip_in_reflectance": {"wavelength_nm": 480, "reflectance_percent": 35}, "interband_ε2": {"0.5 eV": 26, "0.75 eV": 15, "1 eV": 17, "1.25 eV": 17, "1.5 eV": 13, "2 eV": 8.7, "3 eV": 11, "5 eV": 7.2}, "colour_CIELAB": {"L*": 67, "a*": -1, "b*": 1, "C*": 1}, "sunlight_absorbed_by_an_opaque_piece_percent": 53, "daylight_through_a_10_nm_film_percent": 39, "width_of_hyperbolic_range_eV": 0.0, "absorption_of_a_small_sphere_in_water_um2_per_um3": {"400 to 700 nm": 17, "700 to 1350 nm": 9.6}, "mean_interband_ε2_from_800_to_2500_nm": 16}, "ground_state": {"method": "r²SCAN", "program": "dft", "energy_above_hull_meV_per_atom": 2, "magnetic_order": "none"}, "notes_on_the_results": {"notes": ["The free electrons' plasma energy is 4.04 eV (4.2 across c and 3.7 along c). The plasmon is given for light polarised across c, where the crystal conducts best. That polarisation's ε₁ first rises through zero at 1.56 eV, but with an ε₂ of 12 that is too damped to count as a plasmon. The lowest zero that is sharp, or has little loss, is the plasmon at 13.33 eV.", "Up to 8 eV, the mean ε₂ of the transitions between bands has a local peak of 12 at 2.3 eV. For light polarised across c, the ε₂ of the transitions between bands is already over 1 at 0.3 eV, the lowest energy that is looked at, so no onset is given. A clear window, in which it stays under 1 just above the plasmon, is looked for only where the plasmon lies under 5 eV.", "At 633 nm, by axis, ε is 6.0 + 11i across c and −1.3 + 5.1i along c.", "Between 0.5 and 5 eV, a small sphere of it in water absorbs with its most prominent peak at 1.92 eV, where its cross-section for each volume is 19 μm² per μm³ and ε is −1.9 + 5.5i for the polarisation that absorbs most. By 5 eV that cross-section has risen further, to 68. The sphere's plasmon needs ε₁ near −3.5 and a small ε₂.", "From 3.37 eV to 5.54 eV, ε₁ is negative for one polarisation and positive for another, and that is the widest of several such stretches. But to count as hyperbolic it has to be larger in size than ε₂ in both, and no such range is 0.05 eV wide. Within that stretch it comes nearest at 4.08 eV, where ε is −4.2 + 7.9i across c and 7.4 + 4.8i along c."]}, "run_times": {"this_property": ["r²SCAN single point with independent-particle optics (5 atoms, 576 k-points, 46 empty bands, k·p interpolation between the k-points): 12 min on 4 vCPUs (AMD EPYC)."]}}